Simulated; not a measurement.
{"formula": "C32H22CuF2N6S4", "space_group": "C2/m", "property": "Bader charges", "method": {"name": "r²SCAN+rVV10, with Bader's analysis of the density", "program": "our DFT code", "known_error": "In our tests on over 100 crystals, our DFT code's and VASP's mean charges of an element differed by 0.01 e in the median, and by about 0.3 e at most, in perchlorates, where our DFT code's match a calculation with all the electrons."}, "notes": ["Sites are numbered by element in the order of the structure's list, and are given only where an element's atoms differ by 0.05 e or more.", "A Bader charge is not an oxidation state: in a salt it's usually smaller, and in an alloy it also counts how the atoms share the space.", "Our own script averages the atoms' charges, and gives any maximum of the density on a bond between two like atoms of a non-metal or metalloid to those atoms.", "The remaining notes are on the crystal's structure and ground state.", "Without a U, the gap in r²SCAN+rVV10 of a compound with moments on an open d shell can be several times too narrow.", "r²SCAN+rVV10 can choose the wrong magnetic order, or give one to a crystal that really has none."], "caution": "The crystal's structure or ground state is in some doubt; see the notes after the results.", "structure": {"cell": {"a": 13.504, "b": 12.149, "c": 10.107, "beta": 106.94}, "sites": [["Cu", "2a", 0, 0, 0], ["C", "4i", 0.2161, 0, 0.3463], ["C", "4i", 0.2491, 0, 0.2166], ["C", "4i", 0.309, 0, 0.9784], ["C", "4i", 0.4808, 0, 0.6939], ["C", "8j", 0.0679, 0.0569, 0.7395], ["C", "8j", 0.0631, 0.4012, 0.3637], ["C", "8j", 0.1075, 0.1141, 0.6449], ["C", "8j", 0.1504, 0.4034, 0.4758], ["C", "8j", 0.2043, 0.4, 0.9635], ["C", "8j", 0.2348, 0.4008, 0.8436], ["N", "4i", 0.3077, 0, 0.4711], ["N", "8j", 0.1408, 0.1615, 0.5676], ["H", "4i", 0.4521, 0, 0.2162], ["H", "8j", 0.0314, 0.3223, 0.3218], ["H", "8j", 0.1707, 0.0727, 0.353], ["H", "8j", 0.188, 0.3296, 0.5251], ["H", "8j", 0.1907, 0.3238, 1.0112], ["H", "8j", 0.247, 0.3234, 0.7971], ["S", "8j", 0.024, 0.1336, 0.8548], ["F", "4i", 0.3363, 0, 0.8603]], "relaxed_in": "r²SCAN+rVV10", "starting_structure": "a measured one from the Crystallography Open Database"}, "values": {"mean_charges_e": {"Cu": 0.69, "C": 0.22, "N": -1.32, "H": 0.11, "S": -0.17, "F": -0.69}, "charges_of_unlike_sites_e": {"C1": 0.29, "C2": -0.01, "C3": 0.47, "C4": -0.01, "C5": -0.04, "C6": 0.03, "C7": 0.92, "C8": 0.47, "C9": 0.01, "C10": -0.03, "H1": 0.11, "H2": 0.12, "H3": 0.1, "H4": 0.17, "H5": 0.09, "H6": 0.06}, "mean_basin_volumes_Å3": {"Cu": 13.6, "C": 10.4, "N": 19.0, "H": 6.3, "S": 29.6, "F": 16.7}}, "ground_state": {"method": "r²SCAN+rVV10", "program": "our DFT code", "energy_above_hull_meV_per_atom": 310, "magnetic_order": "ferromagnetic", "kind_of_order_is_decided_in_this_method": false}, "notes_on_the_results": {"notes": ["The basins leave out 5% of the cell, where the density is under 0.001 electrons per bohr³.", "The remaining notes are on the crystal's structure and ground state.", "The magnetic order is undecided, since the lowest states are too close to rank with confidence. The spins lie 9.1 Å or more apart and hardly couple, so they would be paramagnetic at all but the lowest temperatures."]}, "run_times": {"this_property": ["Our DFT code, r²SCAN+rVV10 single point with Bader charges (67 atoms, 48 k-points, spin-polarised): 2.5 min on 16 vCPUs (Intel Xeon)."]}}